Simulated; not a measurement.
{"conductor": "MoP (WC type)", "boundary": "(32-54) twin boundary", "disorientation_deg": 89, "series": ["The resistance of grain boundaries in MoP (WC type): twins by 180° about the boundary's normal", "The resistance of the (32-54) twin boundary in WC type conductors"], "method": "Landauer transmission at zero bias between two semi-infinite perfect crystals, from plane-wave PAW DFT in our DFT code, in r²SCAN, PBEsol and LAK (the meta-GGA of Lebeda, Aschebrock and Kümmel), all on one structure. The junction's potential comes from a slab of 192 atoms, with about 15 Å or more of each crystal, k-points that span 57 Å or more, Fermi–Dirac occupations at 300 K and no search for lower electronic states. Each crystal's potential comes from a bulk run of its own. The plane waves fade out smoothly around 450 eV in r²SCAN, 300 eV in PBEsol and 570 eV in LAK. The conductance per area, G, is averaged over the electrons' energies at 300 K, with the atoms at rest, and is summed over 267 inequivalent k-points in r²SCAN, which the program refined. With G₁ and G₂ the perfect crystals' ballistic conductances, the specific resistance is 1/G − (1/G₁ + 1/G₂)/2, a formula that takes the arriving electrons' directions to be randomised. 1 fΩ m² is 10⁻¹⁵ Ω m². In r²SCAN, PBEsol and LAK we left out the program's second self-consistent run, at 300 K and on refined k-points.", "structure_found_by": "The clean boundary is flat, ordered and at 0 K. 561 trials on interatomic potentials, ranked by the learned potential PET-MAD, proposed its forms, at the crystal's own composition. r²SCAN relaxed the best in a periodic bicrystal, whose boundaries are about 12 Å apart, and this is the lowest that ended soundly, or the simplest that ties with it. It was then set between two perfect crystals at r²SCAN's lattice, which were held at the offset of that bicrystal's grains, and r²SCAN relaxed the 18 Å between them again, in a slab with about 7 Å or more of each.", "tests": "On 15 ordered grain boundaries in 11 conductors, 25 Å of each crystal in the slab changed the resistance by at most 0.5%. Relaxing a region about 10 Å thicker around each of those boundaries changed its resistance by at most 2%. As a second code, SIESTA with TBtrans repeated 200 of our smaller ordered boundaries in PBEsol, on the same structures and by the same formula. Of those, 95 had a guest, and 183 were drawn at random. It gave no result on 2 more. Our DFT code's whole resistance differed from SIESTA's by a median 1.3%, and by at most 20%.", "lab_check": "We found no usable measurement of the resistance of a boundary or fault in such a compound. On elemental metals' clean boundaries this method missed its lab check, as in earlier studies, since real polycrystals resisted up to several times as much.", "results": {"r²SCAN": {"specific_resistance_fOhm_m2": 2.08, "conductance_per_fOhm_m2": 0.2817, "perfect_crystal's_ballistic_conductance_per_fOhm_m2": 0.68, "percent_of_channels_reflected": 58.6, "program's_estimate_of_the_k_sum's_error_in_the_conductance_percent": 0.7}, "PBEsol": {"specific_resistance_fOhm_m2": 2.05, "conductance_per_fOhm_m2": 0.2869, "perfect_crystal's_ballistic_conductance_per_fOhm_m2": 0.697, "percent_of_channels_reflected": 58.8, "program's_estimate_of_the_k_sum's_error_in_the_conductance_percent": 0.7}, "LAK": {"specific_resistance_fOhm_m2": 2.11, "conductance_per_fOhm_m2": 0.2771, "perfect_crystal's_ballistic_conductance_per_fOhm_m2": 0.665, "percent_of_channels_reflected": 58.3, "program's_estimate_of_the_k_sum's_error_in_the_conductance_percent": 0.7}}, "range_across_methods_as_percent_of_their_mean": 2.6, "resistivity_that_one_such_boundary_across_a_line_every_10_nm_would_add_uOhm_cm": {"r²SCAN": 20.8, "PBEsol": 20.5, "LAK": 21.1}, "copper_calculated_likewise": {"boundary": "Σ5 (210)[001] symmetric tilt boundary", "specific_resistance_fOhm_m2": {"r²SCAN": 0.142, "PBEsol": 0.14, "LAK": 0.146}, "this_boundary's_over_that": {"r²SCAN": 15, "PBEsol": 15, "LAK": 14}}, "the_boundary": {"about": "In r²SCAN, for the clean boundary in the periodic bicrystal. A bond joins unlike atoms within 3.07 Å. An atom is disturbed if its neighbours lie, as a root mean square, over a tenth of the shortest bond from their places in either grain.", "lattice_constants_A": [3.235, 3.235, 3.181], "energy_J_m2": 1.841, "excess_volume_A3_per_A2": 0.29, "repeat's_area_A2": 57.7, "the_boundary's_plane_is": "no mirror or glide plane", "disturbed_atoms_per_nm2": 34.7, "net_bonds_missing_per_nm2": 10.4, "shortest_distances_A": {"bicrystal": {"Mo–Mo": 2.82, "Mo–P": 2.34, "P–P": 2.13}, "bulk": {"Mo–Mo": 3.18, "Mo–P": 2.45, "P–P": 3.18}}}, "its_electrons": {"method": "r²SCAN", "percent_reflected_at_0.15_eV_below_the_Fermi_level_at_it_and_0.15_eV_above": [59, 59, 59], "least_and_most_Bader_charge_e": {"between_the_crystals": {"Mo": [0.67, 0.83], "P": [-0.9, -0.51]}, "in_the_lower_crystal": {"Mo": 0.81, "P": -0.81}}}, "structure": {"repeat_in_the_plane_A": [[7.2103, 0.0, 0.0], [-2.8073, 8.0001, 0.0]], "lower_crystal": {"fills_the_heights_below_A": 3.179, "vectors_A": [[-7.2103, 0.0, 0.0], [2.8073, -8.0001, 0.0], [2.8553, -3.4907, 0.4999]], "atoms_A": [["Mo", 1.164, -0.849, 3.845], ["P", 1.914, 0.025, 6.011]]}, "atoms_between_A": [["Mo", 5.516, 2.64, 3.346], ["P", 0.461, 1.48, 3.509], ["Mo", -1.64, 7.153, 3.843], ["P", 0.516, 5.986, 4.006], ["Mo", 1.211, 3.659, 4.353], ["P", 3.364, 2.498, 4.515], ["Mo", 4.071, 0.172, 4.843], ["P", 3.418, 7.003, 5.008], ["Mo", 4.117, 4.673, 5.349], ["P", -0.946, 3.512, 5.521], ["Mo", -0.242, 1.19, 5.841], ["P", 1.912, 0.033, 6.004], ["Mo", -0.193, 5.703, 6.337], ["P", 1.958, 4.527, 6.53], ["Mo", 2.661, 2.211, 6.84], ["P", 4.813, 1.039, 7.013], ["Mo", 2.724, 6.71, 7.333], ["P", 4.882, 5.548, 7.508], ["Mo", 5.562, 3.226, 7.849], ["P", 0.503, 2.081, 8.014], ["Mo", -1.585, 7.762, 8.333], ["P", 0.564, 6.579, 8.481], ["Mo", 1.27, 4.243, 8.871], ["P", 3.406, 3.074, 9.038], ["Mo", 4.132, 0.756, 9.335], ["P", 3.462, 7.629, 9.459], ["Mo", 4.1, 5.251, 9.795], ["P", -0.908, 4.101, 10.086], ["Mo", -0.238, 1.808, 10.374], ["P", 1.971, 0.676, 10.506], ["Mo", -0.108, 6.35, 10.737], ["P", 1.892, 5.102, 11.19], ["Mo", 2.693, 2.827, 11.32], ["Mo", 2.637, 7.366, 11.653], ["P", 4.89, 1.905, 11.666], ["P", 4.894, 6.327, 11.784], ["P", 0.886, 1.587, 12.705], ["Mo", 3.075, 0.447, 12.791], ["Mo", 0.382, 3.877, 13.023], ["P", 5.457, 4.956, 13.318], ["P", 5.317, 0.517, 13.798], ["Mo", -2.527, 7.523, 13.837], ["Mo", 4.602, 2.85, 14.061], ["P", 2.506, 4.079, 14.166], ["Mo", 1.815, 6.376, 14.651], ["P", -0.342, 7.521, 14.853], ["Mo", 1.748, 1.875, 15.13], ["P", -0.41, 3.057, 15.234], ["Mo", -1.123, 5.363, 15.64], ["P", 3.901, 6.518, 15.85], ["Mo", 6.032, 0.878, 16.144], ["P", 3.884, 2.014, 16.294], ["Mo", 3.178, 4.32, 16.621], ["P", 1.047, 5.484, 16.793], ["Mo", 0.353, 7.825, 17.146], ["P", 0.999, 1.0, 17.29], ["Mo", 0.272, 3.322, 17.624], ["P", 5.328, 4.48, 17.793], ["Mo", 4.644, 6.815, 18.143], ["P", 2.5, 7.985, 18.304], ["Mo", 4.59, 2.303, 18.636], ["P", 2.435, 3.466, 18.787], ["Mo", 1.743, 5.791, 19.129], ["P", -0.408, 6.95, 19.302], ["Mo", 1.693, 1.281, 19.627], ["P", -0.46, 2.446, 19.795], ["Mo", -1.168, 4.771, 20.128], ["P", 3.89, 5.939, 20.298], ["Mo", 6.0, 0.266, 20.635], ["P", 3.844, 1.43, 20.799], ["Mo", 3.139, 3.757, 21.131], ["P", 0.988, 4.917, 21.298]], "upper_crystal": {"fills_the_heights_above_A": 21.464, "vectors_A": [[7.2103, 0.0, 0.0], [-2.8073, 8.0001, 0.0], [-2.8553, 3.4907, 0.4999]], "atoms_A": [["Mo", 3.239, 8.849, 16.131], ["P", 2.489, 7.975, 18.298]]}}, "run_times": ["r²SCAN relaxation between two leads, in our DFT code (128 atoms): 180 s on 32 vCPUs (AMD EPYC).", "r²SCAN transmission in our DFT code (192 atoms): 4,270 s on 32 vCPUs (AMD EPYC).", "PBEsol transmission in our DFT code (192 atoms): 6,407 s on 32 vCPUs (Intel Xeon).", "LAK transmission in our DFT code, in which at least one calculation stopped for want of memory (192 atoms): 532 s on 32 vCPUs (AMD EPYC).", "LAK transmission in our DFT code (192 atoms): 205 s on one H100."]}